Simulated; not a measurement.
{"title": "Diffusion of Ti through RuAl, by Al vacancies", "series": ["Guests in RuAl, on the Al site", "Ti in intermetallic compounds, on a host atom's site"], "method": "Plane-wave PAW DFT in our DFT code, in a neutral periodic cell of the ideal crystal, of fixed size, at 0 K, with no zero-point energy or spin–orbit coupling. The learned potentials PET-MAD-S 1.6 and PET-OMat-S 1.0 proposed starting structures, and give none of the values. r²SCAN relaxed them with quicker settings: a 2×2×2 k-mesh, a smearing of 0.2 eV, coarser grids, larger cores for a host's late metals, and plane waves that fade out around 390 eV. r²SCAN's energies are single points at those structures, on a 5×5×5 mesh (interpolated from a coarser one) with that cutoff at 450 eV and a search for lower electronic and magnetic states, and are extrapolated from a smearing of 0.1 eV to none. PBEsol, RPBE and optB86b-vdW gave single points on the coarse mesh, with spin only where r²SCAN has moments and with those structures stretched to each one's own lattice, and take r²SCAN's correction for the mesh.", "search": "As the barrier was high, each potential led a search of its own. In the one that is kept, the potential found 10 forms and tried 31 paths between them. Over both, r²SCAN made 30 relaxations, screened the saddles that could matter by single points, and made 6 climbing-image elastic bands, from bent starts. No saddle's vibrations were calculated. The search allows one vacancy, within 5.4 Å of the guest, and at most one host atom on a wrong site, so it leaves out clusters of vacancies. This is diffusion through the perfect lattice, while in a real film grain boundaries are often much faster.", "definitions": "The migration barrier is the highest saddle of the lowest path found on which the guest can travel without end, over the defect's lowest form. The pair has to travel as a whole, so the vacancy must also get round the guest, or leave it and come back. A binding energy is positive where the two attract. The activation energies are the highest saddle over the lone guest on its site, with and without the cost of making the vacancy, and hold at low temperature while few guests are paired. But where a vacancy costs less than the binding energy, most guests on these sites are paired in equilibrium, so the one with equilibrium vacancies counts from the pair, and equals the migration barrier. Clusters aren't allowed for. A guest that prefers another sort of site has to pay that difference too. A removed host atom goes to a reservoir at either of two limits. Each is where the host meets that pure element (hexagonal close-packed Ru; face-centred cubic Al) or, if that comes first, where the other element's vacancies cost nothing. Each method has its own limits, which are named as in r²SCAN. These are outer bounds, which ignore antisites, the host's other compounds and any that the guest would form. A relaxation volume is by how much the defect would swell a free crystal, and directions are on the conventional cell's three axes.", "known_errors": "Against measurements, the main method's activation energies with equilibrium vacancies, taken at a pure element's chemical potential or midway between the two and not at these records' narrower limits, were 51% off on average (2.25 eV, and at worst 101% too high, for Mo in MoSi₂) for 10 cases in TiC, ZrC, NbC, NiAl, MoSi₂, TiSi₂, CoSi₂ and TiN, and 9 were too high. That misses our mark for the values. The other functionals erred alike. The cell's size and the search's limits explain a part. The rest, which wasn't tested, is probably that real samples are off stoichiometry, and diffuse by clusters of defects or along boundaries. So diffusion in a real film may be many decades faster. The barrier wasn't checked apart from the other terms. In tests, a final mesh 1.6 times as dense moved 9 barriers by 0.01 eV on average (0.4% of their size, and 0.03 eV at most), and 21 vacancies' formation energies by 0.03 eV on average (1.4% of their size, and 0.13 eV at most). Cells of twice the size moved 14 barriers by 0.09 eV on average (3.0% of their size, and 0.39 eV at most), and 12 vacancies' formation energies by 0.07 eV on average (2.3% of their size, and 0.29 eV at most). VASP in our DFT code's place moved 7 barriers by 0.01 eV on average (0.3% of their size, and 0.02 eV at most), and 4 vacancies' formation energies by 0.01 eV on average (0.3% of their size, and 0.02 eV at most). The search can miss a lower path or form. Of 53 routes that a test searched again, twice as hard and with other potentials, 4 ended with a saddle or a resting form over 0.1 eV lower, and 2 with one that much higher, by up to 23% of the barrier. Binding energies are less sure in proportion. The denser mesh moved 7 of them by 0.03 eV on average (9% of their size, and 0.06 eV at most), and the larger cells moved 10 by 0.04 eV (10%, and 0.14 eV at most).", "doubts": ["Some of these results are doubtful; see the notes after them."], "host": {"name": "RuAl", "structure": "CsCl type", "space_group": "Pm-3m (221)", "r²SCAN lattice constants, Å": [2.983, 2.983, 2.983], "r²SCAN bulk modulus, GPa": 220, "supercell": "108 sites, at least 12.66 Å from their images", "formation energy, eV per atom": {"r²SCAN": -0.71, "PBEsol": -0.63, "RPBE": -0.63, "optB86b-vdW": -0.63}, "r²SCAN mean Bader charges, e": {"Ru": -2.12, "Al": 2.12}, "r²SCAN chemical potentials, in eV from the pure elements'": {"Ru-rich": {"Ru": 0.0, "Al": -1.42}, "Al-rich": {"Ru": -1.42, "Al": 0.0}}}, "values": {"migration barrier, eV": {"r²SCAN": 3.57, "PBEsol": 3.33, "RPBE": 3.09, "optB86b-vdW": 3.19}, "vacancy's formation energy, eV": {"against pure Al": {"r²SCAN": 3.77, "PBEsol": 3.79, "RPBE": 3.54, "optB86b-vdW": 3.7}, "Ru-rich": {"r²SCAN": 2.35, "PBEsol": 2.54, "RPBE": 2.27, "optB86b-vdW": 2.45}, "Al-rich": {"r²SCAN": 3.77, "PBEsol": 3.79, "RPBE": 3.54, "optB86b-vdW": 3.7}}, "activation energy with equilibrium vacancies, eV": {"Ru-rich": {"r²SCAN": 5.88, "PBEsol": 5.94, "RPBE": 5.39, "optB86b-vdW": 5.71}, "Al-rich": {"r²SCAN": 7.3, "PBEsol": 7.19, "RPBE": 6.66, "optB86b-vdW": 6.97}}, "the lone vacancy": "It rebuilds itself, which gains 0.94 eV in r²SCAN with the quicker settings. Empty or shared site: Ru. An atom of Ru stands on a site of Al.", "binding energy of the lowest pair, eV": {"r²SCAN": 0.04, "PBEsol": -0.08, "RPBE": -0.03, "optB86b-vdW": -0.07}, "activation energy at a fixed concentration of vacancies, eV": {"r²SCAN": 3.53, "PBEsol": 3.4, "RPBE": 3.12, "optB86b-vdW": 3.27}, "the path's highest hop that moves the guest": {"in which": "the guest moves 3.01 Å", "its top over the lowest pair, eV": {"r²SCAN": 3.57, "PBEsol": 3.33, "RPBE": 3.09, "optB86b-vdW": 3.19}}, "directions": "That barrier is for travel in all three dimensions.", "agreement": "r²SCAN, PBEsol, RPBE and optB86b-vdW put the migration barrier from 3.09 to 3.57 eV, a spread of 13% of r²SCAN's value."}, "rates": {"about": "Each is log₁₀ of a rate in s⁻¹, as ν exp(−E/kT) with that functional's energy. ν is 5.4 THz, the frequency in a sine-shaped well of the limiting hop's r²SCAN height, length and mass. That leaves out the entropy and the number of equivalent hops, which can add two or more decades, and an error of 0.1 eV is 0.75 decades at 400 °C.", "one pair's passages over the highest saddle": {"100 °C": {"r²SCAN": -35.5, "PBEsol": -32.2, "RPBE": -29.0, "optB86b-vdW": -30.4}, "400 °C": {"r²SCAN": -14.0, "PBEsol": -12.2, "RPBE": -10.4, "optB86b-vdW": -11.2}, "800 °C": {"r²SCAN": -4.0, "PBEsol": -2.9, "RPBE": -1.8, "optB86b-vdW": -2.3}}}, "the lowest form, in r²SCAN": {"form": "The guest is on a site of Al, 0.02 Å from its centre. Empty or shared site: Ru (5.0 Å from the guest). An atom of Ru (4.3 Å from the guest) stands on a site of Al.", "guest's nearest atoms' distances, Å": {"Ru": [2.59, 2.59, 2.59, 2.6, 2.6, 2.61, 2.61, 2.63], "Al": [2.97, 2.97, 2.99, 3.0, 3.0, 3.01]}, "guest's Bader charge, e": 1.49, "guest's Bader volume, Å³": 8.6, "guest's moment, μB": 0.01, "relaxation volume, Å³": 1.7, "atoms around the guest (x y z from it, Å)": "Ru -1.49 -1.50 -1.49; Ru -1.49 1.51 -1.49; Ru 1.51 -1.50 -1.48; Ru -1.49 -1.50 1.52; Ru 1.53 1.51 -1.47; Ru -1.48 1.51 1.52; Ru 1.52 -1.50 1.51; Ru 1.52 1.51 1.52; Al -2.97 0.01 0.02; Al 0.01 0.02 -2.97; Al 0.00 -2.99 0.02; Al 3.00 0.02 0.03; Al 0.01 0.01 3.00; Al 0.00 3.01 0.00"}, "the highest saddle, in r²SCAN": {"on a hop in which": "the guest moves 3.01 Å", "guest's nearest atoms' distances, Å": {"Ru": [2.34, 2.34, 2.34, 2.34]}, "guest's Bader charge, e": 1.38, "guest's Bader volume, Å³": 10.1, "guest's moment, μB": 0.0, "relaxation volume, Å³": 2.0, "atoms around the guest (x y z from it, Å)": "Ru 0.00 1.64 1.66; Ru 0.00 1.65 -1.66; Ru 0.00 -1.66 1.65; Ru 0.00 -1.66 -1.65; Al 1.48 3.02 0.00; Al -1.48 3.02 0.00; Al 1.47 -0.01 -3.04; Al -1.47 -0.01 -3.04; Al 1.47 -0.01 3.04; Al -1.47 -0.01 3.04; Al 1.48 -3.04 0.00; Al -1.48 -3.04 0.00; Ru -2.88 1.40 -1.43"}, "path": {"about": "Energies here are r²SCAN's with the quicker settings, over form A, which is the lowest with the final ones. These hops can be repeated without end, and each round advances the guest by 2.11 Å along [1 0 -1] on average.", "forms": {"A": {"energy, eV": 0.0, "form": "The guest is on a site of Al, 0.02 Å from its centre. Empty or shared site: Ru (5.0 Å from the guest). An atom of Ru (4.3 Å from the guest) stands on a site of Al."}, "B": {"energy, eV": 0.87, "form": "The guest is on a site of Al, 0.01 Å from its centre. Empty site: Al (4.2 Å from the guest)."}, "C": {"energy, eV": 1.05, "form": "The guest is on a site of Al, 0.01 Å from its centre. Empty site: Al (3.0 Å from the guest)."}}, "hops": [{"from": "A", "to": "B", "in which": "an atom of Ru moves 2.33 Å", "top, eV": 1.55}, {"from": "B", "to": "C", "in which": "an atom of Al moves 3.12 Å", "top, eV": 3.45}, {"from": "C", "to": "C", "in which": "the guest moves 3.01 Å", "top, eV": 3.66}, {"from": "C", "to": "B", "in which": "an atom of Al moves 3.12 Å", "top, eV": 3.45}, {"from": "B", "to": "A", "in which": "an atom of Ru moves 2.33 Å", "top, eV": 1.55}]}, "notes_on_the_results": {"doubts": ["The final run for the lone vacancy fell 0.07 eV into another electronic or magnetic state, and the atoms weren't relaxed again."]}, "run_times": ["r²SCAN relaxation of the perfect supercell, in our DFT code (108 atoms): 33 s on 16 vCPUs (AMD EPYC).", "r²SCAN single points at the full cutoff, on the fine mesh with a search for lower electronic states, and on the coarse mesh, in our DFT code, 7 runs (107 to 108 atoms): 822 to 2,966 s each on 16 vCPUs (AMD EPYC, Intel Xeon).", "single points in PBEsol, RPBE, optB86b-vdW, in our DFT code, 4 runs (107 to 108 atoms): 70 to 4,412 s each on 8 vCPUs (AMD EPYC, Intel Xeon).", "relaxations of a reference crystal or molecule in each functional, in our DFT code, 8 runs (2 to 4 atoms): 5 to 14 s each on 8 vCPUs (AMD EPYC).", "a search for forms and paths with the learned potential PET-MAD-S 1.6, which only proposes structures (107 atoms): 525 s on 8 vCPUs (AMD EPYC).", "a stretch of the search for the lowest path, which is many r²SCAN relaxations and elastic bands, in our DFT code, 4 runs (107 atoms): 793 to 3,764 s each on 16 vCPUs (AMD EPYC, Intel Xeon).", "a search for forms and paths with the learned potential PET-OMat-S 1.0, which only proposes structures (107 atoms): 429 s on 8 vCPUs (AMD EPYC).", "a search for single sites' forms with the learned potential PET-MAD-S 1.6, which only proposes structures, 2 runs (107 to 108 atoms): 61 to 123 s each on 4 vCPUs (AMD EPYC, Intel Xeon).", "r²SCAN relaxations of one site, in our DFT code, 2 runs (107 to 108 atoms): 65 to 135 s each on 8 vCPUs (AMD EPYC)."]}